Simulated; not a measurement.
{"formula": "TaSe5", "space_group": "Cmcm", "property": "orbital make-up of the electronic states", "method": {"name": "r²SCAN+rVV10, with Löwdin's projections of the states", "program": "our DFT code", "known_error": "In our tests on 61 crystals, our DFT code and VASP agreed within 0.05 eV on a centre and 1 point on a share nine times in ten, but another choice of orbitals often changes a share by 10 to 60% of itself, and typically moves a centre by 0.1 eV, or by 0.3 for an early metal's d and 0.7 for a metal's p."}, "notes": ["Our DFT code projects the states on free atoms' orbitals, made orthogonal by Löwdin's method, and our own script averages over energy, so counts and shares are approximate.", "A shell's centre is the mean energy of the middle 80% of its filled states, over all its element's atoms, and its marks are the means around their 10% and 90% points. Its count includes its share of the bonds, so a formally empty shell has one too.", "Energies are from the Fermi level, and states are counted down to −17 eV. A shell may have gaps between its marks, so its centre is a mean and needn't be a level. Weight in a distant band can pull a mark far out, and the centre too.", "Densities of states are of both spins, and are converged to about 5%, except beside narrow peaks and in dips. Those at the Fermi level are averaged over about 0.1 eV, so beside a steep edge they take in its tail.", "The rest of the states lies in shells that aren't named, such as most elements' outer s, or in no orbital, as between the atoms. Most metals' empty p shells aren't projected on, so their neighbours' counts and shares take in part of that weight.", "These states are calculated without spin–orbit coupling, which would split Se 4p and Ta 5d."], "structure": {"cell": {"a": 3.525, "b": 13.476, "c": 12.545}, "sites": [["Ta", "4c", 0, 0.2001, 0.25], ["Se", "4c", 0, 0.8427, 0.25], ["Se", "8f", 0, 0.2918, 0.063], ["Se", "8f", 0, 0.4215, 0.657]], "relaxed_in": "r²SCAN+rVV10", "starting_structure": "a calculated one from the Alexandria database"}, "values": {"filled_shells": {"Ta 5d": {"electrons_per_atom": 3.9, "centre_eV": null, "lower_mark_eV": null, "upper_mark_eV": -1.2}, "Se 4p": {"electrons_per_atom": 4.2, "centre_eV": -4.2, "lower_mark_eV": -7.2, "upper_mark_eV": -1.9}}, "states_at_the_fermi_level_per_eV_per_atom": 0.24, "mean_states_per_eV_per_atom_in_ranges_from_the_fermi_level": {"−1.5 to 0 eV": 0.19, "−0.3 to 0 eV": 0.43, "0 to 0.3 eV": 0.26, "0 to 1.5 eV": 0.55}, "shares_at_the_fermi_level_percent": {"Se 4p": 70, "Ta 5d": 23, "the rest": 6}, "states_at_the_fermi_level_per_eV_per_atom_of_its_element": {"Ta 5d": 0.34, "Se 4p": 0.2}}, "ground_state": {"method": "r²SCAN+rVV10", "program": "our DFT code", "energy_above_hull_meV_per_atom": 74, "magnetic_order": "none"}, "notes_on_the_results": {"notes": ["Part of Ta 5d lies far down, among the s bands, which pull its lower mark down to −10.5 eV, and can pull its centre too, which comes out at −4.11 eV, so neither is given as a value.", "Within 1.5 eV of the Fermi level the density of states, per eV and atom and averaged over about 0.1 eV, is highest (0.90) at +1.05 eV. Within 1.5 eV of the Fermi level it is lowest (0.037) at −0.65 eV."]}, "run_times": {"this_property": ["Our DFT code, r²SCAN+rVV10 single point with density of states (12 atoms, 300 k-points, 2,166-point k-mesh for the density of states): 53 s on 16 vCPUs (AMD EPYC)."]}}